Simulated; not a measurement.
{"formula": "ZrRhPdSn", "space_group": "F-43m", "property": "orbital make-up of the electronic states", "method": {"name": "r²SCAN, with Löwdin's projections of the states", "program": "our DFT code", "known_error": "In our tests on 61 crystals, our DFT code and VASP agreed within 0.05 eV on a centre and 1 point on a share nine times in ten, but another choice of orbitals often changes a share by 10 to 60% of itself, and typically moves a centre by 0.1 eV, or by 0.3 for an early metal's d and 0.7 for a metal's p."}, "notes": ["Our DFT code projects the states on free atoms' orbitals, made orthogonal by Löwdin's method, and our own script averages over energy, so counts and shares are approximate.", "A shell's centre is the mean energy of the middle 80% of its filled states, over all its element's atoms, and its marks are the means around their 10% and 90% points. Its count includes its share of the bonds, so a formally empty shell has one too.", "Energies are from the Fermi level, and states are counted down to −12 eV, or −17 for Zr 4d, Sn 5s and Sn 5p. A shell may have gaps between its marks, so its centre is a mean and needn't be a level. Weight in a distant band can pull a mark far out, and the centre too.", "Densities of states are of both spins, and are converged to about 5%, except beside narrow peaks and in dips. Those at the Fermi level are averaged over about 0.1 eV, so beside a steep edge they take in its tail.", "The rest of the states lies in shells that aren't named, such as most elements' outer s, or in no orbital, as between the atoms. Most metals' empty p shells aren't projected on, so their neighbours' counts and shares take in part of that weight.", "These states are calculated without spin–orbit coupling, which would split Sn 5p."], "structure": {"cell": {"a": 6.541}, "sites": [["Zr", "4a", 0, 0, 0], ["Rh", "4c", 0.25, 0.25, 0.25], ["Pd", "4d", 0.75, 0.75, 0.75], ["Sn", "4b", 0.5, 0.5, 0.5]], "relaxed_in": "r²SCAN", "starting_structure": "a calculated one from the Alexandria database"}, "values": {"filled_shells": {"Zr 4d": {"electrons_per_atom": 2.9, "centre_eV": -3.03, "lower_mark_eV": -5.9, "upper_mark_eV": -0.5}, "Rh 4d": {"electrons_per_atom": 8.4, "centre_eV": -2.68, "lower_mark_eV": -4.5, "upper_mark_eV": -1.1}, "Pd 4d": {"electrons_per_atom": 9.3, "centre_eV": -3.76, "lower_mark_eV": -5.1, "upper_mark_eV": -1.8}, "Sn 5s": {"electrons_per_atom": 1.3, "centre_eV": -8.57, "lower_mark_eV": -9.5, "upper_mark_eV": -3.5}, "Sn 5p": {"electrons_per_atom": 2.9, "centre_eV": -3.78, "lower_mark_eV": -5.8, "upper_mark_eV": -0.6}}, "states_at_the_fermi_level_per_eV_per_atom": 0.63, "mean_states_per_eV_per_atom_in_ranges_from_the_fermi_level": {"−1.5 to 0 eV": 0.52, "−0.3 to 0 eV": 0.63, "0 to 0.3 eV": 0.62, "0 to 1.5 eV": 0.46}, "shares_at_the_fermi_level_percent": {"Zr 4d": 33, "Rh 4d": 24, "Sn 5p": 18, "Pd 4d": 18, "Sn 5s": 1, "the rest": 6}, "states_at_the_fermi_level_per_eV_per_atom_of_its_element": {"Zr 4d": 0.84, "Rh 4d": 0.6, "Pd 4d": 0.44, "Sn 5s": 0.035, "Sn 5p": 0.45}}, "ground_state": {"method": "r²SCAN", "program": "our DFT code", "energy_above_hull_meV_per_atom": 68, "magnetic_order": "none"}, "notes_on_the_results": {"notes": ["Within 1.5 eV of the Fermi level the density of states, per eV and atom and averaged over about 0.1 eV, is highest (0.96) at −0.75 eV. It stays above half of that from −0.93 to +0.38 eV. Within 1.5 eV of the Fermi level it is lowest (0.067) at −1.30 eV."]}, "run_times": {"this_property": ["Our DFT code, r²SCAN single point with density of states (4 atoms, 10×10×10 k-mesh, 17×17×17 k-mesh for the density of states): 36 s on 4 vCPUs (Intel Xeon)."]}}